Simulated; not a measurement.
{"formula": "Sr2MgZn3Ga4", "space_group": "P-4m2", "property": "optical response and colour of a metal", "method": {"name": "r²SCAN", "program": "dft", "known_error": "In our tests on 21 metals, its reflectance near 633 nm missed the measured one by 4 percentage points in the median, but by 19 to 28 in copper, TiN and AuAl₂, and in an earlier test by 38 in VN."}, "notes": ["The spectrum is that of independent particles, without local fields or spin–orbit coupling. The free electrons' damping isn't calculated, but taken as 0.1 eV. The transitions between bands are smeared by 0.1 eV, and their lifetimes, which would smooth peaks and dips, are left out.", "A reflectance is a flat surface's at normal incidence, and the colour is that of its mirror reflection in daylight. They and ε are means over polarisations. The film is free-standing and has that mean ε, and the sunlight is AM1.5G. The sphere is far smaller than the wavelength, and a value for a range is a mean over photon energy. The dip is the lowest clear local minimum from 390 to 750 nm, and its place is only rough.", "The lowest plasmon is taken as the first energy at which ε₁ rises through zero with an ε₂ under 2, or under 5 if that zero is sharp. The strongest peak of energy loss can lie far higher. Over 8 eV ε₁ often grazes zero, so the plasmon can be many eV wide, and another zero could have counted. Its energy hasn't been tested against measurement."], "structure": {"cell": {"a": 4.36, "c": 11.053}, "sites": [["Sr", "2g", 0, 0.5, 0.2571], ["Mg", "1a", 0, 0, 0], ["Zn", "1b", 0.5, 0.5, 0], ["Zn", "2g", 0, 0.5, 0.6306], ["Ga", "1c", 0.5, 0.5, 0.5], ["Ga", "1d", 0, 0, 0.5], ["Ga", "2g", 0, 0.5, 0.859]], "relaxed_in": "r²SCAN", "starting_structure": "a calculated one from the Alexandria database"}, "values": {"unscreened_plasma_energy_of_free_electrons_eV": 5.64, "least_unscreened_plasma_energy_over_polarisations_eV": 5.32, "polarisation_of_plasmon_and_onset": "none, as they are those of the mean ε", "lowest_plasmon_eV": 12.2, "interband_onset_eV": null, "reflectance_percent": {"450 nm": 54, "550 nm": 54, "633 nm": 53, "650 nm": 56}, "permittivity_at_633_nm": {"ε1": -4.3, "ε2": 13}, "dip_in_reflectance": {"wavelength_nm": 600, "reflectance_percent": 48}, "interband_ε2": {"0.5 eV": 42, "0.75 eV": 28, "1 eV": 18, "1.25 eV": 18, "1.5 eV": 20, "2 eV": 12, "3 eV": 13, "5 eV": 4.5}, "plasmonic_quality_−ε1/ε2_at_633_nm": 0.33, "colour_CIELAB": {"L*": 77, "a*": -2, "b*": -2, "C*": 2}, "sunlight_absorbed_by_an_opaque_piece_percent": 36, "daylight_through_a_10_nm_film_percent": 28, "width_of_hyperbolic_range_eV": 0.0, "absorption_of_a_small_sphere_in_water_um2_per_um3": {"400 to 700 nm": 18, "700 to 1350 nm": 6.1}, "mean_interband_ε2_from_800_to_2500_nm": 23}, "ground_state": {"method": "r²SCAN", "program": "dft", "energy_above_hull_meV_per_atom": 39, "magnetic_order": "none"}, "notes_on_the_results": {"notes": ["The free electrons' plasma energy is 5.64 eV (5.8 across c and 5.3 along c). The mean ε₁ first rises through zero at 2.10 eV, but with an ε₂ of 14 that is too damped to count as a plasmon. The lowest zero that is sharp, or has little loss, is the plasmon at 12.20 eV.", "Up to 8 eV, the mean ε₂ of the transitions between bands has a local peak of 17 at 2.3 eV. It is already over 1 at 0.3 eV, the lowest energy that is looked at, so no onset is given. A clear window, in which it stays under 1 just above the plasmon, is looked for only where the plasmon lies under 5 eV.", "At 633 nm, by axis, ε is −6.2 + 14i across c and −0.42 + 9.5i along c. Depending on the polarisation, it reflects 59% across c and 42% along c, a contrast of 16 points by the unrounded values.", "Between 0.5 and 5 eV, a small sphere of it in water absorbs with its most prominent peak at 2.00 eV, where its cross-section for each volume is 16 μm² per μm³ and ε is 0.58 + 10i for the polarisation that absorbs most. By 5 eV that cross-section has risen further, to 108. The sphere's plasmon needs ε₁ near −3.5 and a small ε₂.", "From 1.98 eV to 2.38 eV, ε₁ is negative for one polarisation and positive for another. But to count as hyperbolic it has to be larger in size than ε₂ in both, and no such range is 0.05 eV wide. Within that stretch it comes nearest at 2.06 eV, where ε is −2.4 + 14i across c and 1.8 + 11i along c."]}, "run_times": {"this_property": ["r²SCAN single point with independent-particle optics (10 atoms, 294 k-points, 147-point k-mesh for the optics, 132 bands, k·p interpolation between the k-points): 59 s on 4 vCPUs (AMD EPYC)."]}}